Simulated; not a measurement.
{"formula": "SrBiO(BO3)", "space_group": "P2_1/c", "property": "effective masses", "method": {"name": "r²SCAN without spin–orbit coupling or phonons, as the bare bands' conductivity masses, averaged over each edge's carriers at 300 K", "program": "The DFT code and BoltzTraP2 26.3.1", "known_error": "Without spin–orbit coupling, masses in compounds of Tl, Pb, Bi, Po or At can be far off, and in our tests on two lead chalcogenides were about four times the measured ones or more."}, "notes": ["A carrier's mass is the harmonic mean over directions.", "The distance to the next band is the least at one k-point, among the states within 0.1 eV of the edge.", "Spin–orbit coupling on its heavy atoms can change the masses markedly.", "Coordinates of k are in the reciprocal axes of the conventional cell.", "The remaining notes are on the crystal's structure and ground state.", "With spin–orbit coupling a gap in r²SCAN is usually too narrow, so it needn't be nearer the real one than the gap without."], "values": {"electron_mass_mₑ": 1.1, "electron_masses_by_direction_mₑ": {"at 18° from the normal to the bc plane": 0.82, "along b": 1.1, "at 18° from c": 1.6}, "electron_density_of_states_mass_mₑ": 1.1, "effective_density_of_conduction_states_at_300_K_per_cm3": 3e+19, "conduction_bottom_at": "zone-boundary point k = (0.5, 0, 0)", "distance_to_the_next_conduction_band_eV": 0.18, "hole_mass_mₑ": 2.3, "hole_masses_by_direction_mₑ": {"at 11° from c": 0.96, "at 11° from the normal to the bc plane": 6.8, "along b": 8.3}, "hole_density_of_states_mass_mₑ": 6.4, "effective_density_of_valence_states_at_300_K_per_cm3": 4e+20, "valence_top_at": "near k = (0, 0.33, 0)", "distance_to_the_next_valence_band_eV": 0.0}, "structure": {"cell": {"a": 7.743, "b": 6.599, "c": 11.046, "beta": 134.41}, "sites": [["Sr", "4e", 0.0371, 0.0314, 0.3213], ["Bi", "4e", 0.3077, 0.0168, 0.145], ["B", "4e", 0.4856, 0.2487, 0.4684], ["O", "4e", 0.0184, 0.6431, 0.5949], ["O", "4e", 0.2814, 0.2366, 0.7942], ["O", "4e", 0.2882, 0.7066, 0.4682], ["O", "4e", 0.4568, 0.1866, 0.5716]], "relaxed_in": "r²SCAN", "starting_structure": "a guess, made by putting other elements into another crystal's structure, and relaxing or resizing it with learned potentials"}, "ground_state": {"method": "r²SCAN", "program": "dft", "energy_above_hull_meV_per_atom": 0, "magnetic_order": "none"}, "notes_on_the_results": {"notes": ["The remaining notes are on the crystal's structure and ground state.", "Without spin–orbit coupling, a wide gap in r²SCAN of an oxide of Bi is typically within about 10% of the measured edge of absorption."]}, "run_times": {"this_property": ["r²SCAN single point with band energies, 6 runs (28 atoms, 24 k-points): from 13 s (bands at 46 k-points) to 40 s (bands at 277 k-points) on 16 vCPUs, summing to 2.9 min.", "r²SCAN single point with band energies (28 atoms, 24 k-points, bands at 1 k-point): 15 s on 4 vCPUs (AMD EPYC).", "BoltzTraP2, band interpolation and Boltzmann transport (28 atoms, 6 bands, 571 irreducible k-points): 17 s on 4 vCPUs (AMD EPYC).", "Together these used 49 vCPU-minutes."]}}